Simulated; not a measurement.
{"series": "Joins of Ti(0001) and Mo(110)", "what_changes": "the share of the two first planes' atoms that have changed places", "about": "These values are gathered from the members' own records, and the series may have further members that aren't given here. A pair of members is compared in the methods that have both. The methods disagree on it if two put it in opposite orders, each by more than any stated margin, and it's otherwise too close to tell if one is within that margin. Signs are counted likewise. A percentage is null where the mean size is within the margin. Agreement between methods doesn't show that they're right.", "quantities": [{"quantity": "the specific resistance at 300 K, in fΩ m²", "methods_and_checks": ["Landauer transmission at zero bias between perfect leads, by plane-wave DFT, with every method on one structure. The value is 1/G − (1/G₁ + 1/G₂)/2, where G₁ and G₂ are the ballistic conductances of the two leads alone. This method missed its lab check. On sharp joins of 27 pairs of elemental metals, the main method differed from the resistances measured in cold, mostly sputtered multilayers by a factor of 1.8 on average, with 16 too high, and several off by over threefold. A magnet counted by a quarter of the sum of its two spins' resistances. Without the 4 pairs that mix most in those samples the mean factor was 1.6. Where two pairs' measurements differ by over 75%, it ordered them rightly 83% of the time. Through a layer of h-BN it was many orders of magnitude under the one measurement, whose transferred sheet may not have been in clean contact. We found no usable measurement for a conducting liner, a residue or a compound's join."], "members": [{"member": "none", "note": "14:15 cells of Ti:Mo, with their closest rows 0° apart and strains of up to 0.7%. r²SCAN's resistance is with spin, and with moments of up to 0.8 μB at or near the join. Without spin the same structure has 2.35 fΩ m² (within 1%). PBEsol and LDA lost those moments, which may be an artefact of r²SCAN, so the value without spin is the one to compare across methods. In r²SCAN, PBEsol and LDA: a crystal's potential in the slab strays from its bulk's by over 0.15 eV somewhere, so the slab may be too short. In PBEsol and LDA: some or all of the moments that the run started with faded. The largest moment between the leads is 0.8 μB in r²SCAN, 0.0 μB in PBEsol and 0.0 μB in LDA.", "r²SCAN": 2.35, "PBEsol": 2.32, "LDA": 2.33}, {"member": "about 25%", "note": "14:15 cells of Ti:Mo, with their closest rows 0° apart and strains of up to 0.7%. r²SCAN's resistance is with spin, and with moments of up to 0.7 μB at or near the join. Without spin the same structure has 2.22 fΩ m² (2% less). PBEsol and LDA lost those moments, which may be an artefact of r²SCAN, so the value without spin is the one to compare across methods. In r²SCAN, PBEsol and LDA: a crystal's potential in the slab strays from its bulk's by over 0.15 eV somewhere, so the slab may be too short. In PBEsol and LDA: some or all of the moments that the run started with faded. The largest moment between the leads is 0.7 μB in r²SCAN, 0.0 μB in PBEsol and 0.0 μB in LDA. Other samples, in r²SCAN: 2.32 (0.03 J/m² higher) and 2.3 (0.05 J/m² higher).", "r²SCAN": 2.28, "PBEsol": 2.1, "LDA": 2.08}, {"member": "about 50%", "note": "14:15 cells of Ti:Mo, with their closest rows 0° apart and strains of up to 0.7%. r²SCAN's resistance is with spin, and with moments of up to 0.6 μB at or near the join. Without spin the same structure has 2.34 fΩ m² (within 1%). PBEsol and LDA lost those moments, which may be an artefact of r²SCAN, so the value without spin is the one to compare across methods. In r²SCAN, PBEsol and LDA: a crystal's potential in the slab strays from its bulk's by over 0.15 eV somewhere, so the slab may be too short. In PBEsol and LDA: some or all of the moments that the run started with faded. The largest moment between the leads is 0.6 μB in r²SCAN, 0.0 μB in PBEsol and 0.0 μB in LDA. Other samples, in r²SCAN: 2.28 (0.01 J/m² higher) and 2.25 (0.03 J/m² higher).", "r²SCAN": 2.36, "PBEsol": 2.16, "LDA": 2.14}], "agreement": {"margin": 0.02, "all methods": {"on_each_member's_sign": {"agree": 3, "disagree": 0}, "on_each_pair's_order": {"agree": 2, "disagree": 0, "too_close_to_tell": 1}}, "PBEsol against r²SCAN": {"on_each_member's_sign": {"agree": 3, "disagree": 0}, "on_each_pair's_order": {"agree": 2, "disagree": 0, "too_close_to_tell": 1}, "mean_difference": -0.137, "mean_absolute_difference_as_percent_of_the_mean_size": 5.9, "mean_absolute_difference_in_changes_between_members_as_percent_of_their_mean_size": 212.5}, "LDA against r²SCAN": {"on_each_member's_sign": {"agree": 3, "disagree": 0}, "on_each_pair's_order": {"agree": 2, "disagree": 0, "too_close_to_tell": 1}, "mean_difference": -0.147, "mean_absolute_difference_as_percent_of_the_mean_size": 6.3, "mean_absolute_difference_in_changes_between_members_as_percent_of_their_mean_size": 250.0}}}, {"quantity": "the work of adhesion (the least, where several interfaces were parted), in J/m²", "methods_and_checks": ["Plane-wave DFT, at 0 K, with the other methods as single points. Works of adhesion missed our lab check, on 12 similar pairs, nearly all with Cu. Clean cells at 0 K differed from the measurements, most of which were made hot, by 99% of their size on average (10 too high)."], "members": [{"member": "none", "note": "14:15 cells of Ti:Mo, with their closest rows 0° apart and strains of up to 0.7%.", "r²SCAN": 4.85, "PBEsol": 5.24, "RPBE": 4.3}, {"member": "about 25%", "note": "14:15 cells of Ti:Mo, with their closest rows 0° apart and strains of up to 0.7%.", "r²SCAN": 5.14, "PBEsol": 5.54, "RPBE": 4.57}, {"member": "about 50%", "note": "14:15 cells of Ti:Mo, with their closest rows 0° apart and strains of up to 0.7%.", "r²SCAN": 5.29, "PBEsol": 5.7, "RPBE": 4.71}], "agreement": {"margin": 0.05, "all methods": {"on_each_member's_sign": {"agree": 3, "disagree": 0}, "on_each_pair's_order": {"agree": 3, "disagree": 0}}, "PBEsol against r²SCAN": {"on_each_member's_sign": {"agree": 3, "disagree": 0}, "on_each_pair's_order": {"agree": 3, "disagree": 0}, "mean_difference": 0.4, "mean_absolute_difference_as_percent_of_the_mean_size": 7.9, "mean_absolute_difference_in_changes_between_members_as_percent_of_their_mean_size": 4.5}, "RPBE against r²SCAN": {"on_each_member's_sign": {"agree": 3, "disagree": 0}, "on_each_pair's_order": {"agree": 3, "disagree": 0}, "mean_difference": -0.567, "mean_absolute_difference_as_percent_of_the_mean_size": 11.1, "mean_absolute_difference_in_changes_between_members_as_percent_of_their_mean_size": 6.8}}}]}